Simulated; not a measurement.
{"material": "amorphous Ga₂₃Se₇₀Te₇", "family": "selector and phase-change alloys", "design": {"base": "Se", "second": "Ga", "second_percent": 23, "third": "Te", "third_percent": 7, "fourth": null, "fourth_percent": 0}, "nominal_atomic_percent": {"Ga": 23.0, "Se": 70.0, "Te": 7.0}, "method": "One cell of this glass. A learned potential (a NEP) made a melt of about 100 atoms at 1400 K. The DFT code then cooled it on r²SCAN+rVV10's own forces, from 1200 to 300 K at 14 K/ps under 0.3 GPa, at Γ, with large-core PAW datasets, a cutoff of 300 eV, a smearing of 0.15 eV, steps of 10 fs and a loose convergence of the electrons. It then relaxed the atoms and the volume at 0 K, with its usual datasets. One cell's values scatter about the glass's. The load was chosen to bring six trial glasses near their measured densities when a learned potential cooled them. So fast a quench leaves more disorder than a real glass has, and the composition may really crystallise or unmix. The DFT code calculated the cells in r²SCAN+rVV10 at Γ, without spin. A cell counts as relaxed if no force is over 0.15 eV/Å. A learned potential proposes how the ions follow a strain or a field, and directions in which it slides are pinned. That can leave one cell's modulus a fifth too high. The moduli are Voigt's averages, an upper bound. Neighbours are counted within 0.4 Å of the sum of their covalent radii but not across four-membered rings, and their means are over the atoms. The mean bond length averages each kind of bond's median. The formation energy is from the elements' crystals, in the same build and at the same cutoff but on their own k-meshes, with no correction. The electrons' responses are plain r²SCAN's. ε∞ and the Born charges are by perturbation theory, on a shifted 2×2×2 mesh. The spectrum is the DFT code's, of independent electrons on a 2×2×2 mesh, with the empty bands raised by HSE06's shift. Tauc's line is fitted where α is 100,000 to 400,000 per cm. The index is at 1550 nm, from that spectrum alone. The index leaves out the defects' absorption, below the Tauc gap or under 0.25 eV in r²SCAN. From that cut up to the foot of the range of Tauc's fit, or to 0.2 eV above the cut if that is higher, ε₂ is capped by a curve of Tauc's form, (1 − cut/E)², which is scaled to meet the spectrum there, so that ε₂ falls to zero with no step. That shape is a choice. The cut, and the share of ε₂ that the cap keeps, are the whole glass's. A nearly gapless cell's index can be a fifth from the others'.", "check_against_measurements": "None of these values has been checked against measurements.", "atoms_in_the_cell": {"Ga": 22, "Se": 68, "Te": 7}, "density_g_per_cm3": 4.538, "youngs_modulus_gpa": null, "mean_coordination": 2.742, "mean_bond_length_angstrom": 2.44, "formation_energy_ev_per_atom": -0.281, "static_dielectric_constant": 13.867, "refractive_index": 2.758, "tauc_gap_ev": 1.282, "bulk_modulus_gpa": null, "shear_modulus_gpa": null, "electronic_dielectric_constant": 7.551, "hse06_gap_between_levels_at_gamma_ev": 1.123, "failures": [], "structure_relaxed_by_dft": {"cubic_cell_side_angstrom": 14.183, "positions_angstrom": {"Ga": [[2.036, 3.33, 0.331], [9.471, 7.794, 12.552], [13.933, 0.796, 5.448], [1.471, 8.542, 9.929], [9.479, 4.033, 12.042], [7.69, 1.553, 10.465], [2.579, 2.827, 3.427], [4.22, 10.371, 1.017], [1.046, 11.822, 7.046], [6.925, 4.537, 4.611], [11.454, 10.393, 13.516], [4.097, 10.386, 8.36], [5.271, 7.358, 3.356], [2.896, 11.5, 11.673], [7.143, 13.024, 8.002], [2.317, 8.828, 13.227], [13.659, 2.669, 8.535], [3.789, 0.539, 1.766], [7.333, 2.264, 7.567], [12.58, 3.086, 12.93], [14.107, 4.427, 5.242], [7.726, 8.149, 5.86]], "Se": [[13.35, 13.786, 13.397], [9.266, 10.909, 0.309], [6.6, 10.286, 5.501], [1.503, 2.537, 5.555], [9.881, 8.923, 6.481], [12.675, 10.492, 1.457], [6.248, 3.099, 9.49], [10.741, 6.967, 7.513], [11.797, 8.266, 12.531], [8.472, 0.009, 2.082], [4.738, 1.849, 3.51], [13.17, 6.654, 2.334], [4.484, 9.961, 12.803], [13.344, 0.347, 7.738], [11.969, 7.807, 9.237], [4.231, 3.448, 13.459], [2.445, 13.493, 12.916], [13.171, 10.857, 7.853], [12.538, 4.132, 7.033], [4.413, 5.757, 1.746], [5.909, 9.44, 2.399], [2.81, 13.645, 4.702], [4.071, 11.816, 4.091], [7.604, 6.745, 3.842], [2.165, 4.965, 2.282], [12.132, 12.233, 12.018], [10.414, 3.784, 9.781], [6.092, 0.443, 6.593], [7.124, 13.342, 10.442], [1.991, 9.497, 1.387], [3.697, 12.413, 9.607], [2.763, 10.286, 6.389], [1.132, 6.49, 5.458], [8.126, 9.68, 11.787], [7.459, 3.048, 2.796], [1.954, 5.202, 9.087], [8.456, 4.006, 6.364], [6.424, 7.034, 7.526], [6.547, 10.634, 7.87], [10.601, 12.14, 4.288], [12.138, 2.351, 10.497], [9.517, 1.279, 8.476], [11.111, 4.785, 13.585], [8.453, 1.995, 12.632], [9.505, 12.959, 11.197], [7.208, 5.663, 0.181], [0.719, 3.218, 12.583], [13.091, 4.342, 3.008], [8.74, 7.39, 0.614], [11.81, 1.185, 0.015], [9.801, 3.42, 2.87], [8.387, 6.079, 11.09], [2.228, 6.467, 13.028], [0.867, 10.11, 11.688], [1.538, 1.326, 1.673], [12.406, 1.221, 3.702], [9.65, 10.796, 10.369], [5.223, 1.441, 14.114], [9.507, 13.193, 7.481], [0.576, 12.747, 4.774], [14.03, 8.664, 8.011], [1.449, 13.587, 8.606], [3.78, 8.348, 9.563], [4.644, 4.414, 5.47], [4.875, 12.582, 1.828], [6.344, 6.337, 12.298], [4.714, 14.064, 12.411], [1.772, 2.897, 9.19]], "Te": [[10.43, 2.285, 5.078], [10.498, 12.649, 1.726], [8.669, 13.807, 4.701], [0.62, 6.237, 11.043], [0.567, 11.81, 0.774], [4.39, 6.885, 6.006], [13.276, 7.74, 4.597]]}}, "notes_on_the_results": {"why_null": "Values of youngs_modulus_gpa, bulk_modulus_gpa and shear_modulus_gpa that aren't known to be sound are left out."}, "run_times": ["melt and quench on a learned NEP in LAMMPS, and an anneal on PET-MAD-S 1.6, of which only 4 hot melts are used here, 6 runs (97 to 103 atoms): 830 to 1,284 s each on 4 vCPUs (AMD EPYC, Intel Xeon).", "r²SCAN+rVV10 dynamics in the DFT code, for one of a quench's four stages, 16 runs (97 to 103 atoms): 204 to 461 s each on one H100.", "r²SCAN+rVV10 relaxation, 4 runs (97 to 103 atoms): 100 to 253 s each on 8 vCPUs (AMD EPYC).", "r²SCAN optical spectrum and HSE06 levels in the DFT code, 4 runs (97 to 103 atoms): 163 to 380 s each on 16 vCPUs (Intel Xeon).", "r²SCAN+rVV10 elastic constants in the DFT code, with the ions' moves proposed by the learned potential PET-MAD-S 1.6, 4 runs (97 to 103 atoms): 163 to 445 s each on 16 vCPUs (AMD EPYC, Intel Xeon).", "r²SCAN response to a field in the DFT code, 2 runs (97 to 103 atoms): 19 to 27 s each on one H100.", "r²SCAN+rVV10 force constants in the DFT code, along moves proposed by the learned potential PET-MAD-S 1.6, 2 runs (97 to 103 atoms): 143 to 216 s each on 16 vCPUs (AMD EPYC, Intel Xeon)."]}